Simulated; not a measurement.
{"formula": "KCo(SO4)2", "space_group": "C2/m", "property": "effective masses", "method": {"name": "r²SCAN+U without spin–orbit coupling or phonons, as the bare bands' conductivity masses, averaged over each edge's carriers at 300 K", "program": "The DFT code and BoltzTraP2 26.3.1"}, "notes": ["A carrier's mass is the harmonic mean over directions.", "The distance to the next band is the least at one k-point, among the states within 0.1 eV of the edge.", "The masses are averaged over magnetic domains.", "The moments are held in their order, which a real crystal may have lost at 300 K. Another order, even of nearly the same energy, can halve or double a heavy mass.", "Values are capped at 50 mₑ. A heavier mass is only rough, and the interpolation's noise can make it far too light.", "These masses can depend strongly on the U, and with the same U two codes differed by a quarter in one of our tests. Real carriers in such a crystal may hop as small polarons, which are left out.", "The remaining notes are on the crystal's structure and ground state.", "In our tests on oxides, the gap in r²SCAN with a U missed measured ones by 0.5 eV on average, and was about as often too wide as too narrow.", "r²SCAN+U can choose the wrong magnetic order, or give one to a crystal that really has none."], "caution": "Some of these results are doubtful; see the notes after them.", "structure": {"cell": {"a": 8.068, "b": 5.18, "c": 7.793, "beta": 95.68}, "sites": [["K", "2a", 0, 0, 0], ["Co", "2c", 0, 0, 0.5], ["S", "4i", 0.3739, 0, 0.6974], ["O", "4i", 0.2437, 0, 0.5501], ["O", "4i", 0.3119, 0, 0.8654], ["O", "8j", 0.0187, 0.2672, 0.3186]], "relaxed_in": "r²SCAN+U (U = 2.3 eV on Co)", "starting_structure": "a calculated one, made by putting other elements into a structure from the Materials Project or the Crystallography Open Database and relaxing it with the learned potential PET-OMat"}, "values": {"electron_mass_mₑ": 6.0, "electron_masses_by_direction_mₑ": {"along a": 3.0, "along b": 6.0, "normal to the ab plane": "over 50"}, "electron_density_of_states_mass_mₑ": 8.6, "effective_density_of_conduction_states_at_300_K_per_cm3": 6.4e+20, "distance_to_the_next_conduction_band_of_its_spin_eV": 0.26, "hole_mass_mₑ": 5.5, "hole_masses_by_direction_mₑ": {"at 8° from a": 3.3, "along b": 5.1, "at 8° from the normal to the ab plane": 20}, "hole_density_of_states_mass_mₑ": 7.8, "effective_density_of_valence_states_at_300_K_per_cm3": 5.4e+20, "distance_to_the_next_valence_band_of_its_spin_eV": 0.07}, "ground_state": {"method": "r²SCAN+U", "program": "dft", "energy_above_hull_meV_per_atom": 0, "magnetic_order": "antiferromagnetic", "kind_of_order_is_decided_in_this_method": false}, "notes_on_the_results": {"notes": ["Electrons: 3.01 mₑ along a, 5.97 along b and 2500 normal to the ab plane, with a harmonic mean of 6.00. Their density-of-states mass, with all bands and valleys, is 8.63 mₑ. At the edge's own wavevector, the next band of its spin lies 0.36 eV higher. Among the states within 0.1 eV of the edge, that vertical distance falls to about 0.26 eV.", "The gap of these bands, 1.18 eV, is well under HSE06's, 2.46, but HSE06 can overstate the gaps of such compounds, so either may be the nearer.", "The magnetic cell is twice as large as the crystal's primitive cell. That folds the bands, so the next band can be the same one, brought from another wavevector.", "The remaining notes are on the crystal's structure and ground state.", "In its magnetic order, a distortion shifts atoms by up to 0.01 Å, which is averaged out in the structure that is given."], "on_the_method": {"known_error": "We have no test on magnets or on bands as narrow as its electrons' and holes', whose masses depend strongly on the functional and the U, and whose real carriers often hop as small polarons."}}, "run_times": {"this_property": ["r²SCAN+U single point with band energies, 6 runs (24 atoms, 128 k-points, spin-polarised): from 28 s (bands at 1 k-point) to 1.7 min (bands at 309 k-points) on 16 vCPUs (Intel Xeon), summing to 6.7 min.", "BoltzTraP2, band interpolation and Boltzmann transport (24 atoms, 16 bands, 384 irreducible k-points): 13 s on 4 vCPUs (AMD EPYC).", "Together these used 1.8 vCPU-hours."]}}